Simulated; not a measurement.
{"formula": "YPdGa2", "space_group": "Cmcm", "property": "surface energy and work function", "of": {"face": "(0 1 0)", "termination": "Pd, with 2 Ga at 0.74 Å beneath it as cut"}, "method": {"name": "r²SCAN on a slab", "program": "dft", "known_error": "In our r²SCAN tests, work functions were 0.2 eV too low on average and up to 0.7 (37 faces of 16 crystals), and five elements' mean surface energies within 21% of measurement; compounds' are untested."}, "notes": ["The surface stress is rough: in our test on one face of a metal, it went from 0.8 to 1.9 N/m with the mesh and the thickness.", "The cut breaks 13.8 Pd–Ga (2.65 Å), 13.8 Y–Ga (3.14 Å) and 13.8 Y–Pd (3.06 Å) bonds per nm², for the two new faces together.", "The slab is bare and stoichiometric. A learned potential (PET-OMat) chose its cut and starting positions, from which r²SCAN relaxed it. A reconstruction may have been missed, and no other thickness was tried."], "structure": {"cell": {"a": 4.409, "b": 10.11, "c": 6.578}, "sites": [["Y", "4c", 0, 0.0888, 0.25], ["Pd", "4c", 0, 0.799, 0.25], ["Ga", "8f", 0, 0.3727, 0.0548]], "relaxed_in": "r²SCAN", "starting_structure": "a calculated one from the Materials Project", "slab": {"atoms": 24, "thickness_A": 15.2, "surface_cell": {"a": 4.41, "b": 6.58, "gamma": 90.0}}}, "values": {"surface_energy_J_per_m2": 1.24, "work_function_eV": 4.39, "tensile_surface_stress_averaged_over_directions_N_per_m": 0.8, "outer_atoms_move_out_from_slab_middle_A": {"Pd": -0.28}}, "ground_state": {"method": "r²SCAN", "program": "dft", "energy_above_hull_meV_per_atom": 0, "magnetic_order": "none"}, "notes_on_the_results": {"notes": ["Another cut of this face gives 1.22 J/m²."]}, "run_times": {"this_property": ["The learned potential PET-OMat, first guess at the structure, which DFT may not use (8 atoms): 12 s on 4 vCPUs (AMD EPYC).", "The learned potential PET-OMat, screening and relaxations of candidate slabs, 3 runs (at most 112 atoms): from 29 s (1 face) to 2.3 min (13 faces) on 16 vCPUs, summing to 3.4 min.", "r²SCAN relaxation in a fixed cell, 5 runs (cell with vacuum): from 20 s (16 atoms, 81 k-points, 5 steps) to 34 s (24 atoms, 42 k-points, 5 steps) on 16 vCPUs (AMD EPYC), summing to 2.4 min.", "r²SCAN single point, 8 runs: from 12 s (8 atoms, 1,521 k-points) to 34 s (24 atoms, 90 k-points, cell with vacuum) on 16 vCPUs (AMD EPYC), summing to 3.1 min.", "Together these used 2.4 vCPU-hours.", "These runs were for 5 cuts of its faces together."]}}